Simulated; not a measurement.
{"formula": "K2TiSi6O15", "space_group": "Cc", "property": "effective masses", "method": {"name": "r²SCAN without spin–orbit coupling or phonons, as the bare bands' conductivity masses, averaged over each edge's carriers at 300 K", "program": "The DFT code and BoltzTraP2 26.3.1"}, "notes": ["A carrier's mass is the harmonic mean over directions.", "The distance to the next band is the least at one k-point, among the states within 0.1 eV of the edge.", "A density-of-states mass gives the effective density of states at 300 K, and can lie under the conductivity mass where a band isn't parabolic.", "Values are capped at 50 mₑ. A heavier mass is only rough, and the interpolation's noise can make it far too light.", "Coordinates of k are in the reciprocal axes of the conventional cell.", "The remaining notes are on the crystal's structure and ground state.", "In a wide-gap oxide of Ti, V, Nb, Ta, Mo or W, the gap in r²SCAN is typically 0 to 15% below the measured edge of absorption, by our tests."], "caution": "Some of these results are doubtful; see the notes after them.", "structure": {"cell": {"a": 12.581, "b": 7.247, "c": 15.161, "beta": 106.51}, "sites": [["K", "4a", 0, 0.0631, 0], ["K", "4a", 0.0366, 0.3203, 0.3127], ["Ti", "4a", 0.2907, 0.252, 0.8847], ["Si", "4a", 0.0562, 0.2223, 0.7302], ["Si", "4a", 0.2246, 0.0424, 0.2177], ["Si", "4a", 0.2242, 0.4835, 0.5458], ["Si", "4a", 0.2672, 0.0692, 0.5283], ["Si", "4a", 0.3301, 0.4099, 0.25], ["Si", "4a", 0.4927, 0.0493, 0.0413], ["O", "4a", 0.0355, 0.3304, 0.6338], ["O", "4a", 0.0955, 0.0126, 0.7123], ["O", "4a", 0.0994, 0.431, 0.0312], ["O", "4a", 0.1455, 0.3281, 0.8103], ["O", "4a", 0.2052, 0.2683, 0.5117], ["O", "4a", 0.2245, 0.0511, 0.9372], ["O", "4a", 0.2352, 0.0348, 0.1128], ["O", "4a", 0.2336, 0.2582, 0.2506], ["O", "4a", 0.2905, 0.4089, 0.9875], ["O", "4a", 0.2924, 0.4772, 0.6539], ["O", "4a", 0.3088, 0.0934, 0.785], ["O", "4a", 0.3607, 0.4545, 0.8359], ["O", "4a", 0.402, 0.1033, 0.5552], ["O", "4a", 0.4423, 0.1763, 0.9538], ["O", "4a", 0.4397, 0.2873, 0.2542]], "relaxed_in": "r²SCAN", "starting_structure": "a measured one from the Crystallography Open Database"}, "values": {"electron_mass_mₑ": "over 50", "electron_masses_by_direction_mₑ": {"along b": "over 50", "at 4° from the normal to the bc plane": "over 50", "at 4° from c": "over 50"}, "electron_density_of_states_mass_mₑ": 32, "effective_density_of_conduction_states_at_300_K_per_cm3": 4.5e+21, "conduction_bottom_at": "zone-boundary point k = (0.5, 0.5, −0.5)", "distance_to_the_next_conduction_band_eV": 0.0, "hole_mass_mₑ": 6.9, "hole_masses_by_direction_mₑ": {"along c": 4.0, "along b": 5.6, "normal to the bc plane": "over 50"}, "hole_density_of_states_mass_mₑ": 8.3, "effective_density_of_valence_states_at_300_K_per_cm3": 6e+20, "valence_top_at": "zone-boundary point k = (0.5, 0.5, 0)", "distance_to_the_next_valence_band_eV": 0.0}, "ground_state": {"method": "r²SCAN", "program": "dft", "energy_above_hull_meV_per_atom": 0, "magnetic_order": "none"}, "notes_on_the_results": {"notes": ["The conduction band comes within 0.02 eV of its bottom at the zone-boundary point k = (0.5, 0.5, 0) too.", "Electrons, whose edge lies at the zone-boundary point k = (0.5, 0.5, −0.5): 120 mₑ along b, 130 at 4° from the normal to the bc plane and 330 at 4° from c, with a harmonic mean of 160. Their band comes within 0.02 eV of that edge at the zone-boundary point k = (0.5, 0.5, 0), where the gap counts as direct. Their density-of-states mass, with all bands and valleys, is 31.6 mₑ. At the edge's own wavevector, the next band lies 0.01 eV higher. Among the states within 0.1 eV of the edge, that vertical distance falls to zero.", "Holes, whose edge lies at the zone-boundary point k = (0.5, 0.5, 0): 4.05 mₑ along c, 5.59 along b and 130 normal to the bc plane, with a harmonic mean of 6.93. Their density-of-states mass, with all bands and valleys, is 8.29 mₑ. At the edge's own wavevector, the next band lies 0.09 eV lower. Among the states within 0.1 eV of the edge, that vertical distance falls to zero."], "on_the_method": {"known_error": "We have no test on bands as narrow as its electrons' and holes', whose masses depend strongly on the functional, and whose real carriers often hop as small polarons."}}, "run_times": {"this_property": ["r²SCAN single point with band energies, 5 runs (48 atoms, 15 k-points): from 13 s (bands at 1 k-point) to 4.0 min (bands at 320 k-points) on 16 vCPUs, summing to 10 min.", "BoltzTraP2, band interpolation and Boltzmann transport (48 atoms, 14 bands, 160 irreducible k-points): 5 s on 4 vCPUs (AMD EPYC).", "Together these used 2.8 vCPU-hours."]}}